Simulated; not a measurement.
{"formula": "Ag7AsS6", "space_group": "P2_13", "property": "a calculation that gave no result", "of": "the paramagnet's gap, local moments and mass enhancement, from its d electrons' repulsion", "method": {"name": "DFT+DMFT, starting from the crystal as relaxed in r²SCAN", "program": "Quantum ESPRESSO 7.5", "settings": {"double_counting": "fixed", "bands": "pbesol", "kelvin": 600, "anion_u": true}, "in_general": "Dynamical mean-field theory solves open d shells' density–density repulsion by quantum Monte Carlo, without magnetic order, spin–orbit coupling or correlations between atoms. It starts from DFT, with a fixed U lowering anions' p levels. U is from linear response (±0.5 eV), and J 70% of the atom's. Gaps are mostly within 1 eV of measurement (Fe₂O₃'s is nearly doubled), γ within about threefold. Some Mott insulators stay metallic. This calculation starts from PBEsol's bands. In our tests its gaps on r²SCAN's and PBEsol's bands differed by up to about 0.8 eV, either way. On r²SCAN's its γ was lower in 9 of 10 metals, typically by 15%, and so further below measurement in 8. On r²SCAN's bands over a third of the high-spin oxides of Mn, Fe and Co didn't settle, and so got no values. On PBEsol's, the fluoride MnF₂'s gap is 2 to 4 eV too narrow. Quantum ESPRESSO gives the bands and U. TRIQS gives the orbitals and lattice sums, and w2dynamics the Monte Carlo, which TRIQS repeats. Our own scripts run the loop, fit the self-energy, and derive gaps, masses and γ."}, "notes": ["Its times may leave out other runs that it had begun."], "structure": {"cell": {"a": 10.51}, "sites": [["Ag", "4a", 0.349, 0.349, 0.349], ["Ag", "12b", 0.0126, 0.2792, 0.0097], ["Ag", "12b", 0.0742, 0.8998, 0.7353], ["As", "4a", 0.7482, 0.7482, 0.7482], ["S", "4a", 0.217, 0.217, 0.217], ["S", "4a", 0.4819, 0.4819, 0.4819], ["S", "4a", 0.8691, 0.8691, 0.8691], ["S", "12b", 0.1294, 0.1219, 0.8631]], "relaxed_in": "r²SCAN", "starting_structure": "a measured one from the Crystallography Open Database"}, "notes_on_the_results": {"notes": ["In PBEsol without spin, the d shells of Ag1, Ag2 and Ag3 have under 0.25 states in the nearest 1.5 eV of the filled bands or of the empty ones. That is this method's cut-off, so it finds no open shell to correlate."]}, "run_times": {"this_calculation": ["Quantum ESPRESSO, PBEsol ground state with its orbital projections (56 atoms): 10 min on 16 vCPUs (AMD EPYC)."]}}